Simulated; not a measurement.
{"formula": "YScRhPd", "space_group": "F-43m", "property": "orbital make-up of the electronic states", "method": {"name": "r²SCAN, with Löwdin's projections of the states", "program": "our DFT code", "known_error": "In our tests on 61 crystals, our DFT code and VASP agreed within 0.05 eV on a centre and 1 point on a share nine times in ten, but another choice of orbitals often changes a share by 10 to 60% of itself, and typically moves a centre by 0.1 eV, or by 0.3 for an early metal's d and 0.7 for a metal's p."}, "notes": ["Our DFT code projects the states on free atoms' orbitals, made orthogonal by Löwdin's method, and our own script averages over energy, so counts and shares are approximate.", "A shell's centre is the mean energy of the middle 80% of its filled states, over all its element's atoms, and its marks are the means around their 10% and 90% points. Its count includes its share of the bonds, so a formally empty shell has one too.", "Energies are from the Fermi level, and states are counted down to −12 eV, or −17 for Y 4d and Sc 3d. A shell may have gaps between its marks, so its centre is a mean and needn't be a level. Weight in a distant band can pull a mark far out, and the centre too.", "Densities of states are of both spins, and are converged to about 5%, except beside narrow peaks and in dips. Those at the Fermi level are averaged over about 0.1 eV, so beside a steep edge they take in its tail.", "The rest of the states lies in shells that aren't named, such as most elements' outer s, or in no orbital, as between the atoms. Most metals' empty p shells aren't projected on, so their neighbours' counts and shares take in part of that weight.", "The d shells of Y and Sc are wide enough to take in part of the neighbours' states, so their weight in the filled states and at the Fermi level can be too high."], "structure": {"cell": {"a": 6.718}, "sites": [["Y", "4a", 0, 0, 0], ["Sc", "4b", 0.5, 0.5, 0.5], ["Rh", "4c", 0.25, 0.25, 0.25], ["Pd", "4d", 0.75, 0.75, 0.75]], "relaxed_in": "r²SCAN", "starting_structure": "a calculated one from the Alexandria database"}, "values": {"filled_shells": {"Y 4d": {"electrons_per_atom": 2.1, "centre_eV": -2.75, "lower_mark_eV": -4.4, "upper_mark_eV": -0.5}, "Sc 3d": {"electrons_per_atom": 1.7, "centre_eV": -2.37, "lower_mark_eV": -4.1, "upper_mark_eV": -0.4}, "Rh 4d": {"electrons_per_atom": 8.4, "centre_eV": -2.57, "lower_mark_eV": -3.9, "upper_mark_eV": -1.7}, "Pd 4d": {"electrons_per_atom": 9.3, "centre_eV": -3.68, "lower_mark_eV": -4.3, "upper_mark_eV": -2.3}}, "states_at_the_fermi_level_per_eV_per_atom": 0.53, "mean_states_per_eV_per_atom_in_ranges_from_the_fermi_level": {"−1.5 to 0 eV": 0.44, "−0.3 to 0 eV": 0.49, "0 to 0.3 eV": 0.58, "0 to 1.5 eV": 0.91}, "shares_at_the_fermi_level_percent": {"Sc 3d": 23, "Y 4d": 22, "Rh 4d": 20, "Pd 4d": 9, "the rest": 26}, "states_at_the_fermi_level_per_eV_per_atom_of_its_element": {"Y 4d": 0.46, "Sc 3d": 0.49, "Rh 4d": 0.43, "Pd 4d": 0.18}}, "ground_state": {"method": "r²SCAN", "program": "our DFT code", "energy_above_hull_meV_per_atom": 106, "magnetic_order": "none"}, "notes_on_the_results": {"notes": ["Within 1.5 eV of the Fermi level the density of states, per eV and atom and averaged over about 0.1 eV, is highest (1.47) at +1.35 eV. Within 1.5 eV of the Fermi level it is lowest (0.35) at −0.50 eV."]}, "run_times": {"this_property": ["Our DFT code, r²SCAN single point with density of states (4 atoms, 9×9×9 k-mesh, 17×17×17 k-mesh for the density of states): 34 s on 4 vCPUs (Intel Xeon)."]}}